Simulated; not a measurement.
{"series": "The ions of RuO2Brₙ, in the gas", "what_changes": "the number of Br ligands, n", "about": "These values are gathered from the members' own records, and the series may have further members that aren't given here. A pair of members is compared in the methods that have both. The methods disagree on it if two put it in opposite orders, each by more than any stated margin, and it's otherwise too close to tell if one is within that margin. Signs are counted likewise. A percentage is null where the mean size is within the margin. Agreement between methods doesn't show that they're right.", "quantities": [{"quantity": "the vertical ionisation energy, in eV", "methods_and_checks": ["Single points in PySCF, in a triple-zeta basis with diffuse functions (quadruple zeta for CCSD(T)), on ωB97X-D3(BJ) structures, with a shared spin–orbit shift and, unless the value is vertical, zero-point energy. A member may never have been made. The check that follows covers only the members that are marked as within it. On 24 measured vertical ionisation energies of transition metals' compounds (d⁰ and d¹⁰ halides and oxides, metallocenes and two carbonyls), ωB97M-V is off by a mean of 0.22 eV (2.3%), which passes the limit of 5% that was set beforehand, as do its trends."], "members": [{"member": "RuO2", "note": "It's within the check. ωB97M-V is 0.46 eV from CCSD(T) for this value, so the main value is unsure.", "ωB97M-V": 10.41, "PBE0-D3(BJ)": 10.18, "r²SCAN-D4": 9.78, "B2GP-PLYP-D3(BJ)": 9.78, "CCSD(T)": 9.96}, {"member": "RuO2Br", "ωB97M-V": 10.41, "PBE0-D3(BJ)": 10.19, "r²SCAN-D4": 9.95, "B2GP-PLYP-D3(BJ)": 9.99, "CCSD(T)": 10.15}, {"member": "RuO2Br2", "note": "ωB97M-V is 0.42 eV from CCSD(T) for this value, so the main value is unsure. In the reference determinant of B2GP-PLYP-D3(BJ), RuO2Br2⁺ at the neutral's structure is a mixture of spins (⟨S²⟩ is 1.45, against 0.75 for a pure doublet), which makes B2GP-PLYP-D3(BJ) less sure.", "ωB97M-V": 10.31, "PBE0-D3(BJ)": 9.92, "r²SCAN-D4": 9.53, "B2GP-PLYP-D3(BJ)": 10.83, "CCSD(T)": 9.88}], "agreement": {"margin": 0.05, "all methods": {"on_each_member's_sign": {"agree": 3, "disagree": 0}, "on_each_pair's_order": {"agree": 0, "disagree": 2, "too_close_to_tell": 1}}, "PBE0-D3(BJ) against ωB97M-V": {"on_each_member's_sign": {"agree": 3, "disagree": 0}, "on_each_pair's_order": {"agree": 2, "disagree": 0, "too_close_to_tell": 1}, "mean_difference": -0.28, "mean_absolute_difference_as_percent_of_the_mean_size": 2.7, "mean_absolute_difference_in_changes_between_members_as_percent_of_their_mean_size": 170.0}, "r²SCAN-D4 against ωB97M-V": {"on_each_member's_sign": {"agree": 3, "disagree": 0}, "on_each_pair's_order": {"agree": 2, "disagree": 0, "too_close_to_tell": 1}, "mean_difference": -0.623, "mean_absolute_difference_as_percent_of_the_mean_size": 6.0, "mean_absolute_difference_in_changes_between_members_as_percent_of_their_mean_size": 320.0}, "B2GP-PLYP-D3(BJ) against ωB97M-V": {"on_each_member's_sign": {"agree": 3, "disagree": 0}, "on_each_pair's_order": {"agree": 0, "disagree": 2, "too_close_to_tell": 1}, "mean_difference": -0.177, "mean_absolute_difference_as_percent_of_the_mean_size": 5.0, "mean_absolute_difference_in_changes_between_members_as_percent_of_their_mean_size": 1150.0}, "CCSD(T) against ωB97M-V": {"on_each_member's_sign": {"agree": 3, "disagree": 0}, "on_each_pair's_order": {"agree": 2, "disagree": 0, "too_close_to_tell": 1}, "mean_difference": -0.38, "mean_absolute_difference_as_percent_of_the_mean_size": 3.7, "mean_absolute_difference_in_changes_between_members_as_percent_of_their_mean_size": 190.0}}}, {"quantity": "the adiabatic ionisation energy, in eV", "methods_and_checks": ["Single points in PySCF, in a triple-zeta basis with diffuse functions (quadruple zeta for CCSD(T)), on ωB97X-D3(BJ) structures, with a shared spin–orbit shift and, unless the value is vertical, zero-point energy. A member may never have been made. Each ion has the lowest form that any start reached. Other isomers weren't searched for, and may lie lower. The check that follows covers only the members that are marked as within it. On 23 measured adiabatic ionisation energies of transition metals' compounds (small oxides, carbonyls, Cp compounds and three monofluorides), ωB97M-V is off by a mean of 0.22 eV (2.9%), which passes the limit of 5% that was set beforehand, as do its trends."], "members": [{"member": "RuO2", "note": "In B2GP-PLYP-D3(BJ) the adiabatic ionisation energy is above the vertical one, by up to 0.32 eV in electronic energy, which a method's own lowest structures and states couldn't give. These are single points on ωB97X-D3(BJ)'s, so at least one of the two values is poor there.", "ωB97M-V": 10.07, "PBE0-D3(BJ)": 9.89, "r²SCAN-D4": 9.55, "B2GP-PLYP-D3(BJ)": 10.09, "CCSD(T)": 9.83}, {"member": "RuO2Br", "note": "In B2GP-PLYP-D3(BJ) the adiabatic ionisation energy is above the vertical one, by up to 0.10 eV in electronic energy, which a method's own lowest structures and states couldn't give. These are single points on ωB97X-D3(BJ)'s, so at least one of the two values is poor there. The singlet of RuO2Br⁺ lies too close to its triplet to be sure of its spin.", "ωB97M-V": 10.4, "PBE0-D3(BJ)": 10.18, "r²SCAN-D4": 9.98, "B2GP-PLYP-D3(BJ)": 10.09, "CCSD(T)": 10.24}, {"member": "RuO2Br2", "note": "The methods disagree on the form of RuO2Br2⁺: another is lower in B2GP-PLYP-D3(BJ), by up to 0.40 eV. In the reference determinant of B2GP-PLYP-D3(BJ), RuO2Br2⁺ is a mixture of spins (⟨S²⟩ is 1.36, against 0.75 for a pure doublet), which makes B2GP-PLYP-D3(BJ) less sure.", "ωB97M-V": 10.12, "PBE0-D3(BJ)": 9.74, "r²SCAN-D4": 9.39, "B2GP-PLYP-D3(BJ)": 10.57, "CCSD(T)": 9.81}], "agreement": {"margin": 0.05, "all methods": {"on_each_member's_sign": {"agree": 3, "disagree": 0}, "on_each_pair's_order": {"agree": 0, "disagree": 2, "too_close_to_tell": 1}}, "PBE0-D3(BJ) against ωB97M-V": {"on_each_member's_sign": {"agree": 3, "disagree": 0}, "on_each_pair's_order": {"agree": 2, "disagree": 0, "too_close_to_tell": 1}, "mean_difference": -0.26, "mean_absolute_difference_as_percent_of_the_mean_size": 2.5, "mean_absolute_difference_in_changes_between_members_as_percent_of_their_mean_size": 60.6}, "r²SCAN-D4 against ωB97M-V": {"on_each_member's_sign": {"agree": 3, "disagree": 0}, "on_each_pair's_order": {"agree": 2, "disagree": 0, "too_close_to_tell": 1}, "mean_difference": -0.557, "mean_absolute_difference_as_percent_of_the_mean_size": 5.5, "mean_absolute_difference_in_changes_between_members_as_percent_of_their_mean_size": 93.9}, "B2GP-PLYP-D3(BJ) against ωB97M-V": {"on_each_member's_sign": {"agree": 3, "disagree": 0}, "on_each_pair's_order": {"agree": 0, "disagree": 1, "too_close_to_tell": 2}, "mean_difference": 0.0533, "mean_absolute_difference_as_percent_of_the_mean_size": 2.5, "mean_absolute_difference_in_changes_between_members_as_percent_of_their_mean_size": 230.3}, "CCSD(T) against ωB97M-V": {"on_each_member's_sign": {"agree": 3, "disagree": 0}, "on_each_pair's_order": {"agree": 2, "disagree": 0, "too_close_to_tell": 1}, "mean_difference": -0.237, "mean_absolute_difference_as_percent_of_the_mean_size": 2.3, "mean_absolute_difference_in_changes_between_members_as_percent_of_their_mean_size": 45.5}}}, {"quantity": "the adiabatic electron affinity, in eV", "methods_and_checks": ["Single points in PySCF, in a triple-zeta basis with diffuse functions (quadruple zeta for CCSD(T)), on ωB97X-D3(BJ) structures, with a shared spin–orbit shift and, unless the value is vertical, zero-point energy. A member may never have been made. Each ion has the lowest form that any start reached. Other isomers weren't searched for, and may lie lower. The check that follows covers only the members that are marked as within it. On 36 measured adiabatic electron affinities of transition metals' compounds (mostly oxides and carbonyls, with only two halides), ωB97M-V is off by a mean of 0.20 eV (9.8%), which passes the limit of 12% that was set beforehand, as do its trends."], "members": [{"member": "RuO2", "ωB97M-V": 2.26, "PBE0-D3(BJ)": 2.28, "r²SCAN-D4": 2.37, "B2GP-PLYP-D3(BJ)": 2.12, "CCSD(T)": 2.27}, {"member": "RuO2Br", "ωB97M-V": 3.52, "PBE0-D3(BJ)": 3.27, "r²SCAN-D4": 3.01, "B2GP-PLYP-D3(BJ)": 3.15, "CCSD(T)": 3.35}, {"member": "RuO2Br2", "ωB97M-V": 3.6, "PBE0-D3(BJ)": 3.44, "r²SCAN-D4": 3.26, "B2GP-PLYP-D3(BJ)": 2.89, "CCSD(T)": 3.28}], "agreement": {"margin": 0.05, "all methods": {"on_each_member's_sign": {"agree": 3, "disagree": 0}, "on_each_pair's_order": {"agree": 2, "disagree": 1}}, "PBE0-D3(BJ) against ωB97M-V": {"on_each_member's_sign": {"agree": 3, "disagree": 0}, "on_each_pair's_order": {"agree": 3, "disagree": 0}, "mean_difference": -0.13, "mean_absolute_difference_as_percent_of_the_mean_size": 4.6, "mean_absolute_difference_in_changes_between_members_as_percent_of_their_mean_size": 20.1}, "r²SCAN-D4 against ωB97M-V": {"on_each_member's_sign": {"agree": 3, "disagree": 0}, "on_each_pair's_order": {"agree": 3, "disagree": 0}, "mean_difference": -0.247, "mean_absolute_difference_as_percent_of_the_mean_size": 10.2, "mean_absolute_difference_in_changes_between_members_as_percent_of_their_mean_size": 46.3}, "B2GP-PLYP-D3(BJ) against ωB97M-V": {"on_each_member's_sign": {"agree": 3, "disagree": 0}, "on_each_pair's_order": {"agree": 2, "disagree": 1}, "mean_difference": -0.407, "mean_absolute_difference_as_percent_of_the_mean_size": 13.0, "mean_absolute_difference_in_changes_between_members_as_percent_of_their_mean_size": 42.5}, "CCSD(T) against ωB97M-V": {"on_each_member's_sign": {"agree": 3, "disagree": 0}, "on_each_pair's_order": {"agree": 2, "disagree": 1}, "mean_difference": -0.16, "mean_absolute_difference_as_percent_of_the_mean_size": 5.3, "mean_absolute_difference_in_changes_between_members_as_percent_of_their_mean_size": 24.6}}}, {"quantity": "the peak of the total cross section for ionisation by electrons, in Å²", "methods_and_checks": ["The binary-encounter-Bethe (BEB) model, on PySCF's Hartree–Fock orbitals with its threshold moved to DFT's ionisation energy, or on G₀W₀'s levels from ωB97X-D3(BJ). Both have core potentials beyond Ne. On 1 measured peak cross section of a transition metal's compound, BEB on Hartree–Fock's levels is off by 0.30 Å² (2.0%), but that is too few to judge."], "members": [{"member": "RuO2", "BEB on Hartree–Fock's levels": 7.18, "BEB on G₀W₀'s levels": 8.67}, {"member": "RuO2Br", "note": "Hartree–Fock settled in another electronic state than DFT's, so the sum on its levels is rougher than usual.", "BEB on Hartree–Fock's levels": 10.1, "BEB on G₀W₀'s levels": 11.6}, {"member": "RuO2Br2", "BEB on Hartree–Fock's levels": 13.3, "BEB on G₀W₀'s levels": 15.6}], "agreement": {"BEB on G₀W₀'s levels against BEB on Hartree–Fock's levels": {"on_each_member's_sign": {"agree": 3, "disagree": 0}, "on_each_pair's_order": {"agree": 3, "disagree": 0}, "mean_difference": 1.76, "mean_absolute_difference_as_percent_of_the_mean_size": 17.3, "mean_absolute_difference_in_changes_between_members_as_percent_of_their_mean_size": 13.2}}}, {"quantity": "the mean static electronic polarisability, in Å³", "methods_and_checks": ["ωB97M-V without its VV10 term, in PySCF, with all electrons in x2c-TZVPPall and diffuse functions. The polarisability is the electronic part alone, from the dipole in small static fields. The check that follows covers only the members that are marked as within it. On 16 measured polarisabilities (of hydrides, halides, three metallocenes and OsO4), ωB97M-V is off by a mean of 0.31 Å³ (3.6%), which passes the limit of 6% that was set beforehand, as do its trends."], "members": [{"member": "RuO2", "note": "It's within the check.", "ωB97M-V": 5.69}, {"member": "RuO2Br", "ωB97M-V": 9.66}, {"member": "RuO2Br2", "ωB97M-V": 12.9}]}]}